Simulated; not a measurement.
{"formula": "Rb3Hg2Cl5F2", "space_group": "I4/mmm", "property": "electric field gradients and quadrupole couplings", "method": {"name": "r²SCAN+rVV10", "program": "dft", "known_error": "These runs use's own PAW data, which differ from the ground state's."}, "notes": ["The gradients are for atoms at rest. Vzz is the tensor's principal value of largest size. A coupling is the size of eQVzz/h, for the isotope's tabulated quadrupole moment Q (Stone, IAEA, INDC(NDS)-0833, 2021). A site's number counts its element's sites in the structure's order.", "Spin–orbit coupling is left out, which can move the gradients at and beside Hg. In our tests it moved some heavy elements' by next to nothing, and Bi's in Bi₂Se₃ by over half.", "We haven't compared a gradient at Hg with measurement, so the known error doesn't cover it."], "caution": "The crystal's structure or ground state is in some doubt; see the notes after the results.", "values": {"sites": {"Rb1": {"Vzz_1e21_V_per_m2": 0.74, "asymmetry": 0.0, "isotope": "87Rb", "quadrupole_coupling_size_MHz": 2.38, "highest_NQR_line_MHz": 1.19}, "Rb2": {"Vzz_1e21_V_per_m2": -5.81, "asymmetry": 0.0, "isotope": "87Rb", "quadrupole_coupling_size_MHz": 18.8, "highest_NQR_line_MHz": 9.38}, "Hg": {"Vzz_1e21_V_per_m2": -11.8, "asymmetry": 0.0, "Vzz_axis": "along c (towards a neighbouring F)", "isotope": "201Hg", "quadrupole_coupling_size_MHz": 111, "highest_NQR_line_MHz": 55.3}, "Cl1": {"Vzz_1e21_V_per_m2": 17.4, "asymmetry": 0.0, "isotope": "35Cl", "quadrupole_coupling_size_MHz": 34.3, "highest_NQR_line_MHz": 17.2}, "Cl2": {"Vzz_1e21_V_per_m2": 13.5, "asymmetry": 0.06, "isotope": "35Cl", "quadrupole_coupling_size_MHz": 26.7, "highest_NQR_line_MHz": 13.4}, "F": {"Vzz_1e21_V_per_m2": 8.85, "asymmetry": 0.0}}}, "structure": {"cell": {"a": 5.304, "c": 23.922}, "sites": [["Rb", "2a", 0, 0, 0], ["Rb", "4e", 0, 0, 0.1894], ["Hg", "4e", 0, 0, 0.3902], ["Cl", "2b", 0, 0, 0.5], ["Cl", "8g", 0, 0.5, 0.1046], ["F", "4e", 0, 0, 0.2984]], "relaxed_in": "r²SCAN+rVV10", "starting_structure": "a calculated one from the Alexandria database"}, "ground_state": {"method": "r²SCAN+rVV10", "program": "dft", "energy_above_hull_meV_per_atom": 92, "magnetic_order": "none"}, "notes_on_the_results": {"notes": ["The remaining notes are on the crystal's structure and ground state.", "At its size, the gap in r²SCAN+rVV10 is typically 20 to 40% too narrow, by our tests, and can be under half the real one."]}, "run_times": {"this_property": ["r²SCAN+rVV10 single point with electric field gradients (12 atoms, 147 k-points): 23 s on 4 vCPUs (Intel Xeon)."]}}